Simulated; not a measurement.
{"formula": "Pb2CuNpS5", "space_group": "Cmc2_1", "property": "magnetic ground state among collinear orders", "method": {"name": "r²SCAN", "program": "dft", "known_error": "On compounds of Ce, Yb and the actinides in our tests, it told rightly whether a magnet has a net moment or is an antiferromagnet in 29 of 41, and gave moments to 30 of 43 that have no magnetic order."}, "notes": ["The moments are spins alone, and a site's is that within a sphere whose radius is about 0.4 of its atom's shortest bond.", "A label such as S1 counts that element's sites, in the structure's order.", "The values with spin–orbit coupling rest on a further run, with no atom moved and the spins started along c. All the others leave it out. A small change in an actinide's spin doesn't show that the coupling matters little.", "A partly filled 5f shell has several states in r²SCAN, and a calculation can end in one that is up to 0.1 eV per atom above the lowest, with another gap and another ranking of the magnetic orders.", "The moments on neptunium are the spins alone, without the orbital moment, which opposes the spin and is usually as large or larger. The real moments on neptunium, and their order, may be quite different, or they may vanish.", "r²SCAN puts the filled 5f levels of neptunium too high and the empty ones too low, so the real gap may be much wider than r²SCAN's."], "caution": "Some of these results are doubtful; see the notes after them.", "values": {"magnetic_order": "ferromagnetic", "kind_of_order_is_decided_in_this_method": false, "net_moment_μB_per_formula_unit": 2.0, "magnetisation_T": 0.11, "site_moments_μB": {"Cu": -0.18, "Np": 2.56, "S1": -0.14, "S2": -0.1, "S3": -0.1, "S4": -0.11, "S5": -0.05}, "with_spin_orbit": {"sizes_of_spin_moments_μB": {"Cu": 0.15, "Np": 2.33}, "net_spin_moment_μB_per_formula_unit": 1.88}, "without_it_on_the_same_k_points": {"sizes_of_spin_moments_μB": {"Cu": 0.18, "Np": 2.56}, "net_spin_moment_μB_per_formula_unit": 2.0}, "list_of_orders": [{"order": "spins opposed in none of the Np–Np pairs at 3.96 Å, half at 6.85 Å and none at 8.69 Å", "energy_meV_per_magnetic_atom": -82}, {"order": "spins opposed in none of the Np–Np pairs at 3.96 Å, none at 6.85 Å and all at 8.69 Å", "energy_meV_per_magnetic_atom": -81}, {"order": "spins opposed in none of the Np–Np pairs at 3.96 Å, all at 6.85 Å and all at 8.69 Å", "energy_meV_per_magnetic_atom": -77}, {"order": "spins opposed in all of the Np–Np pairs at 3.96 Å, half at 6.85 Å and half at 8.69 Å", "energy_meV_per_magnetic_atom": -49}, {"order": "parallel spins", "energy_meV_per_magnetic_atom": 0}]}, "structure": {"cell": {"a": 3.959, "b": 16.921, "c": 12.682}, "sites": [["Pb", "4a", 0, 0.0857, 0], ["Pb", "4a", 0, 0.1251, 0.3397], ["Cu", "4a", 0, 0.4345, 0.2382], ["Np", "4a", 0, 0.2007, 0.6424], ["S", "4a", 0, 0.0477, 0.6443], ["S", "4a", 0, 0.2903, 1.0021], ["S", "4a", 0, 0.3037, 0.2833], ["S", "4a", 0, 0.3543, 0.6646], ["S", "4a", 0, 0.4963, 0.8913]], "relaxed_in": "r²SCAN", "starting_structure": "a calculated one from the Alexandria database"}, "ground_state": {"method": "r²SCAN", "program": "dft", "energy_above_hull_meV_per_atom": 49}, "notes_on_the_results": {"notes": ["By their coarse meshes of k-points, the list's energies can be several meV off.", "The magnetic order is undecided, since the lowest states are too close to rank with confidence. One of them has opposed spins and no net moment, and the values are for another.", "This is the lowest state found from eight collinear starts. The list's distances and energies, per Np, are from rougher runs with fewer k-points, on the structure relaxed from parallel spins. With the two compared states relaxed and with the full k-points, the best other state lies 0.9 meV per Np higher. The list leaves out further states, from −39 up.", "The rougher runs and the final ones disagree by far more than their k-points explain, so they probably reached different fillings of the orbitals. So the differences from parallel spins in the list aren't couplings of the spins, and the order is in doubt."]}}